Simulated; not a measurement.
{"formula": "Fr2Cu2HfSe4", "space_group": "C222", "property": "electric field gradients and quadrupole couplings", "method": {"name": "r²SCAN+rVV10", "program": "dft", "known_error": "In our tests on 74 crystals, 83 quadrupole couplings of various elements lay typically 10% from the measured ones, and within 25% four times in five, though small ones can be far off."}, "notes": ["The gradients are for atoms at rest. Vzz is the tensor's principal value of largest size. A coupling is the size of eQVzz/h, for the isotope's tabulated quadrupole moment Q (Stone, IAEA, INDC(NDS)-0833, 2021). A site's number counts its element's sites in the structure's order.", "Spin–orbit coupling is left out, which can move the gradients at and beside Hf. In our tests it moved some heavy elements' by next to nothing, and Bi's in Bi₂Se₃ by over half.", "We haven't compared a gradient at Fr with measurement, so the known error doesn't cover it.", "The remaining notes are on the crystal's structure and ground state.", "Nearly all the compounds of Fr from which the hull is built are copies of like elements' compounds, so a missing competing phase is likelier than usual.", "r²SCAN+rVV10 puts Cu's and Ag's filled d levels too high, so such a compound's gap is typically 0.6 to 1.1 eV too narrow, and can close."], "values": {"sites": {"Fr": {"Vzz_1e21_V_per_m2": -14.9, "asymmetry": 0.02}, "Cu1": {"Vzz_1e21_V_per_m2": 1.45, "asymmetry": 0.0, "Vzz_axis": "along b", "isotope": "63Cu", "quadrupole_coupling_size_MHz": 7.69, "highest_NQR_line_MHz": 3.85}, "Cu2": {"Vzz_1e21_V_per_m2": 1.45, "asymmetry": 0.02, "Vzz_axis": "along b", "isotope": "63Cu", "quadrupole_coupling_size_MHz": 7.7, "highest_NQR_line_MHz": 3.85}, "Hf": {"Vzz_1e21_V_per_m2": 9.9, "asymmetry": 0.05, "isotope": "177Hf", "quadrupole_coupling_size_MHz": 807, "highest_NQR_line_MHz": 173}, "Se": {"Vzz_1e21_V_per_m2": 11.8, "asymmetry": 0.67}}}, "structure": {"cell": {"a": 5.932, "b": 14.67, "c": 5.935}, "sites": [["Fr", "4k", 0.25, 0.25, 0.2579], ["Cu", "2a", 0, 0, 0], ["Cu", "2c", 0.5, 0, 0.5], ["Hf", "2b", 0, 0.5, 0], ["Se", "8l", 0.2511, 0.4071, 0.7499]], "relaxed_in": "r²SCAN+rVV10", "starting_structure": "a guess, made by putting other elements into another crystal's structure, with its cell estimated from like compounds, by learned potentials and a fit to DFT's volumes"}, "ground_state": {"method": "r²SCAN+rVV10", "program": "dft", "energy_above_hull_meV_per_atom": 3, "magnetic_order": "none"}, "notes_on_the_results": {"notes": ["By Löwdin's projections, Cu1's d orbitals hold 9.80 electrons, and dxy + dx²−y² − (dxz + dyz)/2 − dz² is −0.02, with z along the axis of Vzz; Cu2's d orbitals hold 9.81 electrons, and dxy + dx²−y² − (dxz + dyz)/2 − dz² is −0.02, with z along the axis of Vzz. These counts move charge from anions to cations, so they compare only between sites with like neighbours, and to about 0.03 electron. A positive imbalance makes Vzz more positive, but uneven p orbitals, which aren't counted, often outweigh it."]}, "run_times": {"this_property": ["r²SCAN+rVV10 single point with electric field gradients (9 atoms, 160 k-points): 88 s on 4 vCPUs (Intel Xeon).", "r²SCAN+rVV10 single point (9 atoms, 160 k-points): 96 s on 4 vCPUs (Intel Xeon).", "Together these used 12 vCPU-minutes."]}}